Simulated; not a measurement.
{"formula": "Tl4Ce3MnS8", "space_group": "R-3m", "property": "magnetic ground state among collinear orders", "method": {"name": "r²SCAN+rVV10", "program": "dft", "known_error": "On compounds of Ce, Yb and the actinides in our tests, it told rightly whether a magnet has a net moment or is an antiferromagnet in 29 of 41, and gave moments to 30 of 43 that have no magnetic order. Its competing phases and elements may have used any of our builds. Put on one zero, their energies agreed within 0.13 meV per atom in nine of ten, but about one magnetic run in fifty ended in another state."}, "notes": ["The moments are spins alone, and a site's is that within a sphere whose radius is about 0.4 of its atom's shortest bond.", "The values with spin–orbit coupling rest on a further run, with no atom moved and the spins started along c. All the others leave it out. A small change in Ce's spin doesn't show that the coupling matters little.", "r²SCAN leaves the 4f electron of trivalent Ce at the Fermi level, which can make an insulator a metal. A partly filled 4f shell has several states in r²SCAN, and a calculation can end in one that is up to 0.1 eV per atom above the lowest.", "Plain r²SCAN's moments in the antiferromagnetic metals that we tested were about right where the measured ones are large, but 1 to 2 μB too high where those are about 2 μB or less. Plain r²SCAN also gives moments, small or large, to many metals that have no magnetic order.", "Without a U, r²SCAN+rVV10 can turn an insulating sulfide or selenide with moments into a metal, as r²SCAN did GaV₄S₈ in our tests, though most such metals had no gap in HSE06 either.", "The moment on Ce is the spin alone, without the orbital moment, which opposes the spin and is usually larger."], "caution": "Some of these results are doubtful; see the notes after them.", "values": {"magnetic_order": "antiferromagnetic", "kind_of_order_is_decided_in_this_method": false, "net_moment_μB_per_formula_unit": 0.0, "site_moments_μB": {"Ce": [0.72, -0.72], "Mn": [4.44, -4.44]}, "with_spin_orbit": {"sizes_of_spin_moments_μB": {"Ce": 0.7, "Mn": 4.44}}, "without_it_on_the_same_k_points": {"sizes_of_spin_moments_μB": {"Ce": 0.71, "Mn": 4.44}}, "list_of_orders": [{"order": "the ground state's order (spins opposed in all of the Ce–Ce pairs at 7.78 Å and none of the Ce–Mn pairs at 4.05 Å)", "energy_meV_per_magnetic_atom": -22}, {"order": "parallel spins", "energy_meV_per_magnetic_atom": 0}, {"order": "Ce opposed to Mn (spins opposed in none of the Ce–Ce pairs at 7.78 Å and all of the Ce–Mn pairs at 4.05 Å)", "energy_meV_per_magnetic_atom": 31}]}, "structure": {"cell": {"a": 8.095, "c": 22.261}, "sites": [["Tl", "3a", 0, 0, 0], ["Tl", "9e", 0.5, 0, 0], ["Ce", "9d", 0.5, 0, 0.5], ["Mn", "3b", 0, 0, 0.5], ["S", "6c", 0, 0, 0.2361], ["S", "18h", 0.1611, 0.8389, 0.5662]], "relaxed_in": "r²SCAN+rVV10", "starting_structure": "a calculated one from the Alexandria database"}, "ground_state": {"method": "r²SCAN+rVV10", "program": "dft", "energy_above_hull_meV_per_atom": 33}, "notes_on_the_results": {"notes": ["By their coarse meshes of k-points, the list's energies can be several meV off.", "The magnetic order is undecided, since the lowest states are too close to rank with confidence. One of them has a net moment of 7.0 μB per formula unit, and the values are for another. Mn spins are parallel out to 8.09 Å, and opposed in all of the Mn–Mn pairs at 8.77 Å and in all at 11.93 Å. Ce spins are parallel out to 7.01 Å, and opposed in all of the Ce–Ce pairs at 7.78 Å and in none at 8.09 Å. The spins form alternating (001) layers, 7.4 Å apart.", "This is the lowest state found from 14 collinear starts. The list's distances and energies, per Ce or Mn atom, are from rougher runs with fewer k-points, on one structure close to the final one. With the two compared states relaxed and with the full k-points, this state lies 0.8 meV per Ce or Mn atom below parallel spins.", "The starting structure's symmetry leaves electrons in a partly filled degenerate level, so strains that split it were tried too, and led to this state. Parallel spins weren't found with the same distortion, so the small difference between the two may hold more than a coupling of the spins.", "The ground state's Fermi level lies about 0.1 eV above a gap of about 0.5 eV, with 4 electrons between them for every 32 atoms, and less than 0.1 eV below a gap of about 0.7 eV, with 2 holes between them for every 32 atoms."]}}